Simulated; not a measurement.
{"formula": "CaIn2Ge", "space_group": "P4/mmm", "property": "relaxed structure and formation energy", "method": {"name": "r²SCAN", "program": "dft", "known_error": "On alloys and other crystals with few anions or none in our tests, it missed measured formation enthalpies by 0.05 eV per atom and volumes by 1.5% on average. Its competing phases and elements may have used any of our builds. Put on one zero, their energies agreed within 0.13 meV per atom in nine of ten, but about one magnetic run in fifty ended in another state."}, "notes": ["A learned potential took the relaxation's first steps, and DFT finished it. No distortion of lower symmetry was looked for, except any that an order of spins or orbitals brings, so the crystal may be unstable against one.", "The hull is built from a list of measured and predicted phases of these elements, in the same method. Most of those were relaxed by a learned potential and then loosely by DFT, which in a few left the potential's cell as it was.", "The states at the Fermi level are averaged over about 0.1 eV.", "The formation energy is relative to fcc Ca, tetragonal In and diamond Ge.", "Our list of phases has no other structure of this formula, so none was compared."], "values": {"formation_energy_eV_per_atom": -0.335, "energy_above_hull_meV_per_atom": 118, "cohesive_energy_eV_per_atom": 3.03, "band_gap_eV": 0.0, "states_at_fermi_level_per_eV_per_atom": 0.42, "unenhanced_sommerfeld_coefficient_mJ_per_K2_per_mol_of_atoms": 0.98, "density_g_per_cm3": 5.96, "volume_Å3_per_atom": 23.83, "magnetic_order": "none", "dimensions_of_bonding": 3, "is_polar": false, "nearest_neighbours_Å": {"Ca–Ge": 3.13, "In–In": 3.13}, "neighbours": {"Ca": "4 Ge at 3.13 Å and 8 In at 3.29 Å [cuboctahedron]", "In": "4 In at 3.13 Å, 4 Ca at 3.29 Å and 4 Ge at 3.29 Å [cuboctahedron]", "Ge": "4 Ca at 3.13 Å and 8 In at 3.29 Å [cuboctahedron]"}, "lowest_mixture_of_other_formulas": [{"formula": "CaIn2Ge2", "space_group": "P-3m1", "share_of_atoms": 0.625, "formation_energy_eV_per_atom": -0.368, "structure_is_by_analogy": true}, {"formula": "CaIn2", "space_group": "P6_3/mmc", "share_of_atoms": 0.375, "formation_energy_eV_per_atom": -0.594, "structure_is_from": "the Materials Project"}], "energy_above_that_mixture_meV_per_atom": 118}, "structure": {"cell": {"a": 4.422, "c": 4.874}, "sites": [["Ca", "1a", 0, 0, 0], ["In", "2e", 0, 0.5, 0.5], ["Ge", "1c", 0.5, 0.5, 0]], "relaxed_in": "r²SCAN", "before_relaxation": {"source": "a calculated one from the Alexandria database", "space_group": "P4/mmm", "cell": {"a": 4.497, "c": 4.827}, "sites": [["Ca", "1a", 0, 0, 0], ["In", "2e", 0, 0.5, 0.5], ["Ge", "1c", 0.5, 0.5, 0]]}}, "notes_on_the_results": {"notes": ["No lower state came from starting with parallel or opposed spins."]}, "run_times": {"relaxation_and_ground_state": ["The learned potential PET-MAD, first guess at the structure, which DFT may not use (4 atoms): 13 s on 4 vCPUs (AMD EPYC).", "r²SCAN single point, 12 runs: from 5 s (4 atoms, 5×5×5 k-mesh, spin-polarised) to 18 s (8 atoms, 160 k-points, spin-polarised, light settings) on 4 vCPUs (AMD EPYC), summing to 1.8 min.", "r²SCAN relaxation (4 atoms, 392 k-points, 4 steps): 11 s on 4 vCPUs (AMD EPYC).", "r²SCAN relaxation (4 atoms, 2,178 k-points, 5 steps): 9 s on 16 vCPUs (AMD EPYC).", "r²SCAN single point with band energies (4 atoms, 490 k-points, bands at 228 k-points): 12 s on 4 vCPUs (AMD EPYC).", "Together these used 12 vCPU-minutes."]}}